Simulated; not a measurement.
{"formula": "Na2Cu2F5", "space_group": "C2/m", "property": "band gap", "method": {"name": "HSE06, without phonons or spin–orbit coupling", "program": "dft", "known_error": "In our tests HSE06 left no gap in two magnets that are measured to have one of about 1 eV or more."}, "notes": ["The calculation keeps the crystal's symmetry, so it could miss a gap that needs orbitals or charges to order, or atoms to pair.", "The remaining notes are on the crystal's structure and ground state.", "Without a U, r²SCAN can turn an insulating oxide or halide with moments into a metal.", "r²SCAN can give a metal moments that are too large, or that the real one lacks, and can choose the wrong order."], "structure": {"cell": {"a": 11.758, "b": 3.95, "c": 5.371, "beta": 114.14}, "sites": [["Na", "4i", 0.3773, 0, 0.0751], ["Cu", "4i", 0.0974, 0, 0.3962], ["F", "2a", 0, 0, 0], ["F", "4i", 0.178, 0, 0.7833], ["F", "4i", 0.4071, 0, 0.6321]], "relaxed_in": "r²SCAN", "starting_structure": "a calculated one from the Alexandria database"}, "values": {"band_gap_eV": 0.0, "sizes_of_the_largest_moments_within_atomic_spheres_μB": {"Cu": 0.42}}, "ground_state": {"method": "r²SCAN", "program": "dft", "energy_above_hull_meV_per_atom": 95, "band_gap_eV": 0.0, "magnetic_order": "antiferromagnetic"}, "run_times": {"this_property": ["HSE06 single point with band energies, 2 runs (9 atoms, 135 k-points, bands at 7 k-points, spin-polarised): 65 s to 2.1 min each on 16 vCPUs (Intel Xeon).", "PBEsol+U single point, 2 runs (9 atoms, 36 k-points, spin-polarised): 12 s each on 4 vCPUs (Intel Xeon).", "PBEsol+U search for the lowest filling of the orbitals (9 atoms, 36 k-points, spin-polarised, light settings): 13 s on 4 vCPUs (Intel Xeon).", "Together these used 53 vCPU-minutes."]}}